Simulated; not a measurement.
{"material": "CuZn(110) on TaN-ended Ta₂N(10−11) (ε-Fe₂N structure)", "family": "metal films on conducting carbides and nitrides", "design": {"metal": "CuZn(110)", "substrate": "Ta2N(10-11):TaN"}, "interface": "CuZn(110) on TaN-ended Ta₂N(10−11) (ε-Fe₂N structure)", "metal_structure": "caesium chloride", "model": "A clean film on a clean face, at 0 K. It is strained to a common cell with at least six of its atoms to a layer, and never to a smaller one or a multiple of that, even where the two lattices match, so it usually meets the face at many different sites. The work of adhesion is the work to part them, or twice the metal's surface energy if that is less. The contact angle follows from it by the Young–Dupré equation.", "method": "r²SCAN+rVV10 with PAW at 450 eV, in the DFT code. The learned potential PET-MAD searched for the face's reconstruction and the film's placing, and DFT relaxed the lowest that it found, with the ceramic's lower half held and the film's outer layers rigid. There is no dipole correction. Each material's crystal and surface energy, and an insulator's band edges, were calculated once beforehand, and aren't among this design's timed runs.", "check_against_measurements": {"summary": "The work of adhesion was compared with published wetting, mostly read at second hand (Samsonov 1980, Xiao 1996, Nicholas 1998, Frage 2002, and others). Nearly all is of liquid drops, whose works were divided by 0.78, the median ratio of the liquids' measured tensions to the calculated surface energies. Only six pairs on these crystals were scored, too few for a verdict. Changes between Ag, Cu, Co and Ni on TiN were 0.89 J/m² off, against 1.68 for predicting none. The one change of substrate was 2.7 J/m² off, against a single doubtful angle for Co on ZrN, so the least change is supported only for a change of metal. On TiN and TiC, Ag, Cu, Co and Sn came out 0.5 to 1.2 J/m² too high. Pairs that reacted in the laboratory or were disputed were left out, though some are allowed here, such as Co on TiC. The angle was not scored, and the height is unchecked. Those six are all on the rock salt structure. Two that were found later, Cu on Mo₂C and Ag on Ti₂SnC, were missed by 0.1 and 0.2 J/m². The second was calculated to wet fully, so its value is just twice silver's surface energy. The other structures are unchecked, as are films of Sb, Bi and compounds.", "properties": {"work of adhesion": {"bar": "missed, with an error in a change of 1.30 J/m² where at most 0.45 was allowed, on 4 independent changes where 8 were needed", "least_change_taken_as_resolved": "1.5 J/m²"}}}, "warnings": ["This face's ending names its highest atoms, or an ionic crystal's highest cation, which needn't make up its whole outer plane.", "The film is perfectly ordered, and none of its elements is let gather at a face. Its contact angle is only formal."], "caution": "Some of these results are doubtful; see the notes after them.", "work_of_adhesion_J_per_m2": 2.47, "work_to_part_J_per_m2": 2.47, "work_to_part_before_sides_relax_J_per_m2": 3.04, "work_to_part_by_PET_MAD_J_per_m2": 2.12, "given_back_as_sides_relax_J_per_m2": {"film": 0.22, "ceramic": 0.36}, "contact_angle_degrees": 58, "metal_surface_energy_J_per_m2": 1.61, "ceramic_surface_energy_mean_of_both_faces_J_per_m2": 3.28, "first_layer_above_highest_ceramic_atom_angstrom": 1.91, "first_layer_to_nearest_ceramic_atom": {"Cu–Ta": {"least_angstrom": 2.54, "mean_angstrom": 2.72, "film_atoms": 6, "film_atoms_near_the_least": 5, "near_means_within_angstrom": 0.35}, "Cu–N": {"least_angstrom": 2.1, "mean_angstrom": 2.96, "film_atoms": 6, "film_atoms_near_the_least": 1, "near_means_within_angstrom": 0.35}, "Zn–Ta": {"least_angstrom": 2.68, "mean_angstrom": 2.89, "film_atoms": 6, "film_atoms_near_the_least": 6, "near_means_within_angstrom": 0.35}, "Zn–N": {"least_angstrom": 2.17, "mean_angstrom": 2.92, "film_atoms": 6, "film_atoms_near_the_least": 1, "near_means_within_angstrom": 0.35}}, "in_the_top_angstrom_of_a_cell_of_the_bare_face": "2 N and 2 Ta", "area_angstrom2": 70.9, "film_principal_strains": [0.0487, -0.0565], "angle_as_laid_between_film_shortest_in_plane_bond_and_face_shortest_repeat_degrees": 0.0, "k_mesh": [5, 2, 1], "crystals": ["Ta₂N is indexed in P-31m, with a = 5.279 Å, c = 4.921 Å, as DFT relaxed it. It started from the Materials Project's entry mp-1079438, which PET-MAD relaxed first.", "CuZn is indexed in Pm-3m, with a = 2.906 Å, as DFT relaxed it. It started from the Crystallography Open Database's entry 9008814, which PET-MAD relaxed first."], "structure_relaxed_by_PET_MAD": {"cell_angstrom": [[1.931, 4.913, 0.0], [-12.503, 4.913, 0.0], [0.0, 0.0, 28.473]], "elements": ["Ta", "Ta", "Ta", "Ta", "Ta", "Ta", "N", "N", "Ta", "Ta", "N", "N", "Ta", "Ta", "N", "N", "Ta", "Ta", "Ta", "Ta", "Ta", "Ta", "Ta", "Ta", "N", "N", "Ta", "Ta", "N", "N", "Ta", "Ta", "N", "N", "Ta", "Ta", "Ta", "Ta", "Ta", "Ta", "Ta", "Ta", "N", "N", "Ta", "Ta", "N", "N", "Ta", "Ta", "N", "N", "Ta", "Ta", "Zn", "Zn", "Zn", "Zn", "Zn", "Zn", "Cu", "Cu", "Cu", "Cu", "Cu", "Cu", "Zn", "Zn", "Zn", "Zn", "Zn", "Zn", "Cu", "Cu", "Cu", "Cu", "Cu", "Cu", "Zn", "Zn", "Zn", "Zn", "Zn", "Zn", "Cu", "Cu", "Cu", "Cu", "Cu", "Cu", "Zn", "Zn", "Zn", "Zn", "Zn", "Zn", "Cu", "Cu", "Cu", "Cu", "Cu", "Cu"], "positions_angstrom": [[-0.209, 1.63, 5.5], [-5.495, 6.543, 5.5], [-2.83, 2.124, 5.998], [-8.116, 7.037, 5.998], [-5.138, 3.947, 6.497], [-10.424, 8.86, 6.497], [-3.08, 4.065, 6.634], [-10.296, 4.065, 6.634], [-0.985, 4.128, 6.986], [-8.202, 4.128, 6.986], [0.511, 2.659, 7.172], [-6.705, 2.659, 7.172], [-3.323, 6.01, 7.468], [-10.539, 6.01, 7.468], [-1.179, 6.126, 7.834], [-8.396, 6.126, 7.834], [-0.962, 1.324, 8.128], [-6.248, 6.237, 8.128], [-3.303, 3.172, 8.697], [-8.588, 8.086, 8.697], [0.963, 3.393, 9.16], [-6.253, 3.393, 9.16], [-1.378, 5.267, 9.782], [-8.595, 5.267, 9.782], [-1.171, 0.46, 10.05], [-6.457, 5.374, 10.05], [-4.311, 5.481, 10.33], [-11.529, 5.483, 10.331], [-2.825, 3.975, 10.646], [-10.041, 3.973, 10.643], [-1.379, 2.424, 10.96], [-6.663, 7.333, 10.967], [0.765, 2.51, 11.184], [-4.518, 7.413, 11.18], [-4.315, 2.665, 11.444], [-9.6, 7.578, 11.441], [0.58, 4.475, 11.995], [-6.637, 4.464, 11.98], [-2.395, 4.773, 12.613], [-9.618, 4.773, 12.604], [0.587, 1.634, 13.201], [-4.696, 6.521, 13.213], [-2.531, 6.718, 13.43], [-9.744, 6.712, 13.424], [-2.342, 1.801, 13.723], [-7.638, 6.674, 13.745], [1.072, 5.199, 13.917], [-6.157, 5.167, 13.905], [-4.629, 3.733, 14.251], [-9.91, 8.645, 14.235], [-2.509, 3.775, 14.49], [-7.8, 8.661, 14.475], [-0.456, 3.943, 14.711], [-7.667, 3.835, 14.644], [-1.268, 2.365, 16.897], [1.048, 1.917, 16.04], [-2.012, 6.766, 16.515], [-7.502, 5.356, 16.859], [-4.672, 6.162, 16.174], [-8.133, 9.585, 16.472], [-0.424, 5.022, 17.038], [-0.076, -0.667, 16.73], [-2.948, 4.308, 16.521], [-6.458, 7.664, 17.0], [-5.69, 3.642, 16.716], [-9.111, 7.185, 16.764], [-1.732, 4.302, 18.877], [1.335, 5.613, 18.8], [-4.264, 3.719, 18.776], [-7.824, 6.944, 18.921], [-4.942, 7.986, 18.878], [-10.518, 6.255, 18.731], [0.447, 3.191, 18.65], [-9.502, 8.697, 18.867], [-2.71, 1.851, 18.865], [-5.842, 5.552, 18.71], [-3.329, 6.15, 18.618], [-8.873, 4.475, 18.837], [-1.212, 2.747, 20.918], [1.515, 3.566, 20.918], [-2.009, 6.841, 20.918], [-7.463, 5.203, 20.918], [-4.736, 6.022, 20.918], [-8.26, 9.298, 20.918], [-0.246, 5.203, 20.918], [0.55, 1.109, 20.918], [-2.974, 4.385, 20.918], [-6.498, 7.66, 20.918], [-5.701, 3.566, 20.918], [-9.225, 6.841, 20.918], [-1.61, 4.794, 22.973], [1.117, 5.613, 22.973], [-4.338, 3.975, 22.973], [-7.862, 7.251, 22.973], [-5.134, 8.069, 22.973], [-10.589, 6.432, 22.973], [0.152, 3.156, 22.974], [-9.623, 8.888, 22.974], [-2.576, 2.337, 22.974], [-6.1, 5.613, 22.974], [-3.372, 6.432, 22.974], [-8.827, 4.794, 22.974]]}, "structure_relaxed_by_DFT": {"cell_angstrom": [[1.931, 4.913, 0.0], [-12.503, 4.913, 0.0], [0.0, 0.0, 28.473]], "elements": ["Ta", "Ta", "Ta", "Ta", "Ta", "Ta", "N", "N", "Ta", "Ta", "N", "N", "Ta", "Ta", "N", "N", "Ta", "Ta", "Ta", "Ta", "Ta", "Ta", "Ta", "Ta", "N", "N", "Ta", "Ta", "N", "N", "Ta", "Ta", "N", "N", "Ta", "Ta", "Ta", "Ta", "Ta", "Ta", "Ta", "Ta", "N", "N", "Ta", "Ta", "N", "N", "Ta", "Ta", "N", "N", "Ta", "Ta", "Zn", "Zn", "Zn", "Zn", "Zn", "Zn", "Cu", "Cu", "Cu", "Cu", "Cu", "Cu", "Zn", "Zn", "Zn", "Zn", "Zn", "Zn", "Cu", "Cu", "Cu", "Cu", "Cu", "Cu", "Zn", "Zn", "Zn", "Zn", "Zn", "Zn", "Cu", "Cu", "Cu", "Cu", "Cu", "Cu", "Zn", "Zn", "Zn", "Zn", "Zn", "Zn", "Cu", "Cu", "Cu", "Cu", "Cu", "Cu"], "positions_angstrom": [[-0.209, 1.63, 5.5], [-5.495, 6.543, 5.5], [-2.83, 2.124, 5.998], [-8.116, 7.037, 5.998], [-5.138, 3.947, 6.497], [-10.424, 8.86, 6.497], [-3.08, 4.065, 6.634], [-10.296, 4.065, 6.634], [-0.985, 4.128, 6.986], [-8.202, 4.128, 6.986], [0.511, 2.659, 7.172], [-6.705, 2.659, 7.172], [-3.323, 6.01, 7.468], [-10.539, 6.01, 7.468], [-1.179, 6.126, 7.834], [-8.396, 6.126, 7.834], [-0.962, 1.324, 8.128], [-6.248, 6.237, 8.128], [-3.303, 3.172, 8.697], [-8.588, 8.086, 8.697], [0.963, 3.393, 9.16], [-6.253, 3.393, 9.16], [-1.378, 5.267, 9.782], [-8.595, 5.267, 9.782], [-1.171, 0.46, 10.05], [-6.457, 5.374, 10.05], [-4.306, 5.478, 10.3], [-11.524, 5.483, 10.299], [-2.838, 3.954, 10.619], [-10.056, 3.954, 10.615], [-1.373, 2.421, 10.947], [-6.662, 7.328, 10.963], [0.759, 2.501, 11.166], [-4.525, 7.405, 11.16], [-4.314, 2.634, 11.423], [-9.601, 7.551, 11.426], [0.561, 4.464, 11.968], [-6.647, 4.451, 11.958], [-2.404, 4.74, 12.59], [-9.635, 4.732, 12.585], [0.59, 1.629, 13.169], [-4.692, 6.518, 13.17], [-2.547, 6.694, 13.383], [-9.763, 6.689, 13.378], [-2.35, 1.814, 13.689], [-7.647, 6.684, 13.703], [1.076, 5.2, 13.893], [-6.15, 5.166, 13.872], [-4.642, 3.715, 14.214], [-9.929, 8.633, 14.199], [-2.52, 3.769, 14.456], [-7.81, 8.656, 14.448], [-0.446, 3.947, 14.665], [-7.652, 3.83, 14.592], [-1.295, 2.368, 16.826], [1.025, 1.925, 16.009], [-2.021, 6.776, 16.463], [-7.498, 5.373, 16.773], [-4.703, 6.174, 16.155], [-8.128, 9.581, 16.39], [-0.442, 5.025, 16.97], [-0.069, -0.644, 16.665], [-2.962, 4.342, 16.424], [-6.474, 7.679, 16.94], [-5.694, 3.638, 16.648], [-9.129, 7.184, 16.688], [-1.761, 4.289, 18.784], [1.334, 5.642, 18.722], [-4.282, 3.707, 18.689], [-7.842, 6.941, 18.843], [-4.955, 7.998, 18.806], [-10.538, 6.281, 18.654], [0.437, 3.218, 18.578], [-9.509, 8.709, 18.784], [-2.73, 1.838, 18.788], [-5.852, 5.555, 18.628], [-3.351, 6.15, 18.549], [-8.888, 4.5, 18.747], [-1.212, 2.735, 20.833], [1.515, 3.554, 20.833], [-2.009, 6.829, 20.833], [-7.464, 5.192, 20.833], [-4.736, 6.01, 20.833], [-8.26, 9.286, 20.833], [-0.247, 5.192, 20.833], [0.55, 1.097, 20.833], [-2.974, 4.373, 20.833], [-6.498, 7.648, 20.833], [-5.702, 3.554, 20.833], [-9.226, 6.829, 20.833], [-1.611, 4.782, 22.888], [1.117, 5.601, 22.888], [-4.338, 3.963, 22.888], [-7.862, 7.239, 22.888], [-5.135, 8.058, 22.888], [-10.589, 6.42, 22.888], [0.151, 3.144, 22.888], [-9.624, 8.876, 22.888], [-2.576, 2.326, 22.888], [-6.1, 5.601, 22.888], [-3.373, 6.42, 22.888], [-8.827, 4.782, 22.888]]}, "notes_on_the_results": {"warnings": ["The first layer's atoms have moved sideways against one another by 0.7 Å in rms, so that layer has turned or rearranged under the rest of the film, and the results are for that structure. In PET-MAD this placing takes 2.12 J/m² to part, against a median of 2.08 for all 16."]}, "run_times": ["search of a film's placings with PET-MAD (102 atoms): 88 s on 16 vCPUs (AMD EPYC).", "r²SCAN+rVV10 relaxation of a slab, 5 runs (48 to 102 atoms): 73 to 684 s each on 16 vCPUs (Intel Xeon)."]}